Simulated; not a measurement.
{"formula": "Y3Mg3ZnAl2", "space_group": "P-62m", "property": "relaxed structure and formation energy", "method": {"name": "r²SCAN", "program": "dft", "known_error": "On alloys and other crystals with few anions or none in our tests, it missed measured formation enthalpies by 0.05 eV per atom and volumes by 1.5% on average. Its competing phases and elements may have used any of our builds. Put on one zero, their energies agreed within 0.13 meV per atom in nine of ten, but about one magnetic run in fifty ended in another state."}, "notes": ["A learned potential took the relaxation's first steps, and DFT finished it. No distortion of lower symmetry was looked for, except any that an order of spins or orbitals brings, so the crystal may be unstable against one.", "The hull is built from a list of measured and predicted phases of these elements, in the same method. Most of those were relaxed by a learned potential and then loosely by DFT, which in a few left the potential's cell as it was.", "In our tests the cohesive energies of 22 transition metals missed by 0.4 eV per atom on average, and a compound carries its elements' errors in proportion.", "The states at the Fermi level are averaged over about 0.1 eV.", "The formation energy is relative to hcp Y (ferromagnetic in r²SCAN, unlike the real metal; the moments lower that metal by about 40 meV per Y atom), hcp Mg, hcp Zn and fcc Al.", "Our list of phases has no other structure of this formula, so none was compared."], "structure": {"cell": {"a": 7.383, "c": 4.44}, "sites": [["Y", "3f", 0.42, 0, 0], ["Mg", "3g", 0.76, 0, 0.5], ["Zn", "1a", 0, 0, 0], ["Al", "2d", "1/3", "2/3", 0.5]], "relaxed_in": "r²SCAN", "before_relaxation": {"source": "a calculated one from the Open Quantum Materials Database", "space_group": "P-62m", "cell": {"a": 7.405, "c": 4.407}, "sites": [["Y", "3f", 0.4195, 0, 0], ["Mg", "3g", 0.7587, 0, 0.5], ["Zn", "1a", 0, 0, 0], ["Al", "2d", "1/3", "2/3", 0.5]]}}, "values": {"formation_energy_eV_per_atom": -0.367, "energy_above_hull_meV_per_atom": 0, "cohesive_energy_eV_per_atom": 3.27, "band_gap_eV": 0.0, "states_at_fermi_level_per_eV_per_atom": 0.47, "unenhanced_sommerfeld_coefficient_mJ_per_K2_per_mol_of_atoms": 1.1, "density_g_per_cm3": 3.64, "volume_Å3_per_atom": 23.29, "magnetic_order": "none", "dimensions_of_bonding": 3, "is_polar": false, "nearest_neighbours_Å": {"Mg–Zn": 2.84, "Mg–Al": 2.87, "Y–Zn": 3.1}, "neighbours": {"Y": "1 Zn at 3.10 Å, 4 Al at 3.13 Å, 6 Mg (2 at 3.35 and 4 at 3.49 Å) and 4 Y at 3.83 Å", "Mg": "2 Zn at 2.84 Å, 2 Al at 2.87 Å, 2 Mg at 3.07 Å and 6 Y (2 at 3.35 and 4 at 3.49 Å)", "Zn": "6 Mg at 2.84 Å and 3 Y at 3.10 Å", "Al": "3 Mg at 2.87 Å and 6 Y at 3.13 Å"}, "lowest_mixture_of_other_formulas": [{"formula": "YMgAl", "space_group": "P-62m", "share_of_atoms": 0.667, "formation_energy_eV_per_atom": -0.364, "structure_is_from": "the Materials Project"}, {"formula": "YMgZn", "space_group": "P-62m", "share_of_atoms": 0.333, "formation_energy_eV_per_atom": -0.317, "structure_is_from": "the Materials Project"}], "energy_above_that_mixture_meV_per_atom": -19}, "notes_on_the_results": {"notes": ["The relaxed crystal is itself among the listed phases, one from OQMD.", "No lower state came from starting with parallel spins."]}, "run_times": {"relaxation_and_ground_state": ["The learned potential PET-MAD, first guess at the structure, which DFT may not use (9 atoms): 11 s on 4 vCPUs (Intel Xeon).", "r²SCAN single point, 5 runs (9 atoms): from 9 s (200 k-points, light settings) to 17 s (200 k-points, spin-polarised, light settings) on 4 vCPUs (AMD EPYC), summing to 73 s.", "r²SCAN relaxation (9 atoms, 225 k-points, 6 steps): 21 s on 4 vCPUs (AMD EPYC).", "r²SCAN relaxation (9 atoms, 539 k-points, 5 steps): 12 s on 16 vCPUs (AMD EPYC).", "r²SCAN single point with band energies (9 atoms, 243 k-points, bands at 116 k-points): 10 s on 16 vCPUs (AMD EPYC).", "Together these used 13 vCPU-minutes."]}}